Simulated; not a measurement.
{"formula": "K3Ta2S11", "space_group": "C2/c", "property": "surface energy and band edges", "of": {"face": "(0 0 1)", "termination": "S (out of KS2), with KS (out of KS2) at 0.30 Å and K at 1.09 Å beneath it as cut"}, "method": {"name": "r²SCAN+rVV10 on a slab, with HSE06 for the band edges that are marked so", "program": "dft", "known_error": "In our tests on ten faces, ionisation energies were on average 0.4 eV off in HSE06 and 0.8 in r²SCAN, and up to 1.1 and 1.7 too low (MgO), and seven faces' affinities 0.3 and 0.4 eV off on average, and up to 0.9 and 1.2; the surface energy is untested."}, "notes": ["The cut isn't flat, but goes round some atoms.", "The cut breaks 14.4 K–S (3.25 to 3.76 Å) bonds per nm², for the two new faces together.", "The slab is bare and stoichiometric. A learned potential (PET-OMat) chose its cut and starting positions, from which r²SCAN+rVV10 relaxed it, with its middle held. A reconstruction may have been missed.", "The values leave out spin–orbit coupling.", "The remaining notes are on the crystal's structure and ground state.", "The gap in r²SCAN+rVV10 is typically 20 to 30% too narrow, by our tests."], "values": {"surface_energy_J_per_m2": 0.25, "ionisation_energy_eV": 4.87, "electron_affinity_eV": 2.97, "ionisation_energy_hse06_eV": 5.24, "electron_affinity_hse06_eV": 2.64, "gap_at_face_eV": 1.9, "tensile_surface_stress_averaged_over_directions_N_per_m": 0.1, "outer_atoms_move_out_from_slab_middle_A": {"S": 0.0}}, "structure": {"cell": {"a": 35.525, "b": 7.815, "c": 12.102, "beta": 100.4}, "sites": [["K", "8f", 0.0326, 0.1757, 0.094], ["K", "8f", 0.1174, 0.2751, 0.8296], ["K", "8f", 0.2092, 0.3466, 0.2569], ["Ta", "8f", 0.0824, 0.2021, 0.4272], ["Ta", "8f", 0.1775, 0.2151, 0.5812], ["S", "8f", 0.038, 0.4413, 0.4282], ["S", "8f", 0.0452, 0.0155, 0.8519], ["S", "8f", 0.0498, 0.3039, 0.5785], ["S", "8f", 0.1054, 0.3282, 0.269], ["S", "8f", 0.1188, 0.044, 0.5969], ["S", "8f", 0.132, 0.4527, 0.5517], ["S", "8f", 0.1405, 0.1387, 0.3543], ["S", "8f", 0.1641, 0.0952, 0.0547], ["S", "8f", 0.1838, 0.4933, 0.497], ["S", "8f", 0.2031, 0.2386, 0.7625], ["S", "8f", 0.2343, 0.1361, 0.5017]], "relaxed_in": "r²SCAN+rVV10", "starting_structure": "a measured one from the Crystallography Open Database", "slab": {"atoms": 128, "thickness_A": 23.8, "surface_cell": {"a": 7.82, "b": 18.19, "gamma": 77.6}}}, "ground_state": {"method": "r²SCAN+rVV10", "program": "dft", "energy_above_hull_meV_per_atom": 1, "magnetic_order": "none"}, "notes_on_the_results": {"notes": ["Another cut of this face gives 0.25 J/m²."]}, "run_times": {"this_property": ["The learned potential PET-OMat, first guess at the structure, which DFT may not use (64 atoms): 15 s on 4 vCPUs (AMD EPYC).", "The learned potential PET-OMat, screening and relaxations of candidate slabs, 4 runs: from 3.1 min (at most 128 atoms, 1 face) to 16 min (at most 128 atoms, 12 faces) on 16 vCPUs (AMD EPYC), summing to 30 min.", "r²SCAN+rVV10 relaxation in a fixed cell, 8 runs (cell with vacuum): from 43 s (64 atoms, 3 k-points, 9 steps) to 4.6 min (192 atoms, 2 k-points, 7 steps) on 16 vCPUs, summing to 19 min.", "r²SCAN+rVV10 single point, 15 runs: from 9 s (64 atoms, 2 k-points, cell with vacuum) to 8.4 min (192 atoms, 4 k-points, cell with vacuum) on 16 vCPUs, summing to 26 min.", "r²SCAN+rVV10 single point with band energies, 6 runs: from 20 s (64 atoms, 6 k-points, bands at 1 k-point) to 10 min (128 atoms, 9 k-points, bands at 9 k-points, cell with vacuum) on 16 vCPUs, summing to 29 min.", "HSE06 single point with band energies (64 atoms, 6 k-points, bands at 3 k-points): 86 s on 32 vCPUs (Intel Xeon).", "HSE06 single point, 4 runs (cell with vacuum): from 65 s (64 atoms, 2 k-points) to 6.4 min (128 atoms, 1 k-point) on 16 vCPUs, summing to 12 min.", "Together these used 32 vCPU-hours.", "These runs were for 4 cuts of its faces together."]}}